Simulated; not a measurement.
{"material": "Fm-3m LaH₂(111) on Pm-3m Ba₃SnO(111)", "family": "joints between two conductors", "design": {"substrate": "Ba3SnO", "film": "LaH2", "fit": 1}, "method": "One abrupt interface between two stoichiometric slabs in vacuum, at 0 K, with the film strained to the substrate. Indices are on the axes of each space group's standard setting. Each crystal was relaxed beforehand in r²SCAN+rVV10 in VASP. The learned potential PET-MAD ranked its faces and endings, and with D3 chose the arrangement, and but for magnetic metals and some other magnets set the film's thinning and inner displacements and each slab's far face, which DFT holds as they are. r²SCAN+rVV10 in our DFT code (PAW, 480 eV, dipole correction) relaxed up to 6 Å on each side of the interface, and the same atoms of each slab alone, for up to three pairs of endings. The values are those of the pair with the highest work of separation less the cost of its two cuts, which is the potential's less what the bare slabs gain in DFT.", "check_against_measurements": {"summary": "The works were compared with published values for 30 pairs. The 6 pairs of solid elements, whose values rest on estimated surface energies, were 0.27 J/m² off (root mean square), but the 24 of a metal on a carbide, nitride or boride, mostly measured as liquid drops and then raised by 28% (the median by which the solid metals' calculated surface energies exceed their liquids' measured surface tensions), were 1.3 J/m² too high on average, and their differences hardly beat predicting none (1.15 against 1.26 J/m²). The work functions of 41 faces, nearly all of elements, were 0.31 eV off, and 0.11 eV too low on average. Works between other compounds, and the distance, are unchecked. About a fifth of the library was added after this comparison: most of its magnets, ordered alloys and semimetals, every crystal of over 24 atoms, and those with Pr, Nd or a noble gas.", "properties": {"work of separation": {"bar": "missed, with an error in a change of 1.18 J/m², against a bar of 0.45 and 1.44 for predicting no change", "least_change_taken_as_resolved": "1.45 J/m²"}, "contact potential": {"bar": "missed, with an error in a change of 0.41 eV, against a bar of 0.30 and 0.82 for predicting no change", "least_change_taken_as_resolved": "0.45 eV"}}}, "warnings": ["Nothing tests how far the two crystals would react in time, or whether this interface could be grown. Other faces, endings or oxygen contents can give very different values."], "caution": "Some of these results are doubtful; see the notes after them.", "substrate": {"formula": "Ba3SnO", "space_group": "Pm-3m", "lattice_lengths_A": [5.438, 5.438, 5.438], "face": "(111)", "cells_in_the_ending": 1, "outer_planes_before_relaxing": "O, Ba₃Sn at 1.6 Å", "on_the_relaxed_bare_face": "each element's outermost atom lies at a depth of 0.0 Å for O, 0.3 Å for Ba and 1.1 Å for Sn", "bare_work_function_eV": 2.65}, "film": {"formula": "LaH2", "space_group": "Fm-3m", "lattice_lengths_A": [5.651, 5.651, 5.651], "face": "(111)", "cells_in_the_ending": 1, "outer_planes_before_relaxing": "H, La at 0.8 Å, H at 1.6 Å", "on_the_relaxed_bare_face": "each element's outermost atom lies at a depth of 0.0 Å for H and 1.0 Å for La", "note": "The lattice lengths are the unstrained crystal's, and the bare levels the strained film's.", "bare_work_function_eV": 2.81}, "fit": "4 cells of LaH₂(111) on 1 of Ba₃SnO(111), with [01-1] along [10-1], in 51.2 Å² and 68 atoms; the film is strained by −3.8% and −3.8% in the plane and +1.8% along its normal", "values": {"work_of_separation_J_per_m2": 1.15, "shortest_distance_across_A": 2.26, "contact_potential_eV": 0.16}, "standard_errors": {"contact_potential_eV": 0.1}, "definitions": {"work_of_separation_J_per_m2": "The energy to part the interface into two relaxed slabs, with the film still strained.", "shortest_distance_across_A": "The shortest distance between an atom of the substrate and one of the film.", "contact_potential_eV": "The film's work function less the substrate's, on the bare faces that join.", "standard_errors": "Rough allowances for tied endings, a field in a slab, charge in r²SCAN's bands or a semimetal's gap on the k-mesh. They aren't statistical, and leave out the method's own error."}, "search": ["the learned potential PET-MAD, with D3's dispersion, relaxed 32 placings of 2 pairs of endings, and has a work of separation of 1.34 J/m² for this one", "Ba₃SnO ends, before relaxing and in one cell of its face, in O, Ba₃Sn at 1.6 Å", "LaH₂ ends, before relaxing and in one cell of its face, in H, La at 0.8 Å, H at 1.6 Å"], "other_endings": ["in the same DFT with Ba₃SnO ending in Ba₃Sn, O at 1.6 Å, which ranks 0.14 J/m² behind: contact potential +0.23 eV and work of separation 1.01 J/m², with a bare work function of 2.58 eV for Ba₃SnO and H–Ba nearest across (its joined cell's furthest atom, of H, moved 1.75 Å; less sure, for a rearranged joined cell)"], "bonding": "shortest distance across 2.26 Å (La–O, the film's atom first); contacts within 1.17 times their covalent radii and 0.7 Å of both atoms' shortest: La–O 2.0 per nm² at 2.26 Å, H–Ba 5.9 per nm² at 2.57–2.61 Å, La–Sn 5.9 per nm² at 3.76–3.81 Å", "structure": {"cell_A": [[7.69, 0.0, 0.0], [-3.845, 6.66, 0.0], [0.0, 0.0, 38.4]], "symbols": "Ba Ba Ba Sn O Ba Ba Ba Sn O Ba Ba Ba Sn O Ba Ba Ba Sn O H La H H La H H La H H La H H La H H La H H La H H La H H La H H La H H La H H La H H La H H La H H La H H La H", "substrate_atoms": 20, "positions_from_the_learned_potential_A": [[5.76, 1.11, 7.36], [3.84, 4.43, 7.36], [1.94, 1.1, 7.35], [0.01, 4.44, 7.43], [3.84, 2.21, 8.61], [1.91, 3.33, 10.47], [0.0, 6.64, 10.47], [-1.9, 3.34, 10.46], [0.0, 0.0, 10.24], [0.0, 4.44, 11.98], [-1.69, 5.4, 13.84], [0.17, 2.13, 13.5], [2.13, 5.6, 13.39], [3.88, 2.21, 13.54], [-3.79, 6.63, 14.99], [5.68, 1.16, 16.62], [3.64, 4.42, 16.67], [1.85, 1.1, 16.74], [-0.1, 4.45, 17.25], [3.79, 2.22, 17.77], [5.71, 3.34, 31.05], [3.79, 2.23, 30.06], [5.72, 1.11, 29.24], [3.79, 2.23, 27.73], [5.72, 1.12, 26.8], [5.72, 3.34, 25.91], [5.72, 1.12, 24.37], [5.71, 3.34, 23.5], [3.79, 2.23, 22.59], [5.64, 3.3, 21.04], [3.8, 2.23, 19.99], [5.82, 1.06, 19.29], [3.79, 0.01, 31.05], [-1.97, 5.56, 30.06], [-0.05, 4.44, 29.24], [-1.98, 5.56, 27.73], [-0.05, 4.45, 26.8], [3.79, 0.01, 25.91], [-0.05, 4.45, 24.37], [3.8, 0.02, 23.5], [-1.97, 5.56, 22.59], [3.78, 0.09, 21.03], [-1.94, 5.53, 20.2], [-0.05, 4.45, 21.12], [1.87, 3.34, 31.05], [-0.05, 2.23, 30.06], [1.87, 1.11, 29.24], [-0.05, 2.23, 27.73], [1.87, 1.12, 26.8], [1.87, 3.34, 25.91], [1.87, 1.12, 24.37], [1.88, 3.34, 23.49], [-0.05, 2.23, 22.59], [1.94, 3.3, 21.03], [-0.05, 2.28, 20.21], [1.78, 1.07, 19.35], [7.64, 0.01, 31.05], [1.87, 5.56, 30.06], [3.79, 4.44, 29.24], [1.87, 5.56, 27.73], [3.8, 4.45, 26.8], [7.64, 0.01, 25.91], [3.79, 4.45, 24.37], [7.64, 0.01, 23.48], [1.87, 5.56, 22.59], [7.63, 0.01, 21.02], [1.83, 5.54, 20.21], [3.78, 4.56, 19.31]], "relaxed_positions_A": [[5.76, 1.11, 7.36], [3.84, 4.43, 7.36], [1.94, 1.1, 7.35], [0.01, 4.44, 7.43], [3.84, 2.21, 8.61], [1.91, 3.33, 10.47], [0.0, 6.64, 10.47], [-1.9, 3.34, 10.46], [0.0, 0.0, 10.24], [0.0, 4.44, 11.98], [-1.76, 5.45, 13.78], [0.13, 2.17, 13.57], [2.08, 5.6, 13.46], [3.88, 2.21, 13.5], [-3.8, 6.64, 14.94], [5.7, 1.17, 16.7], [3.66, 4.44, 16.74], [1.87, 1.09, 16.78], [-0.09, 4.44, 17.15], [3.79, 2.23, 17.79], [5.72, 3.34, 31.03], [3.8, 2.23, 30.04], [5.72, 1.11, 29.22], [3.8, 2.23, 27.71], [5.72, 1.12, 26.78], [5.72, 3.34, 25.89], [5.72, 1.12, 24.34], [5.7, 3.32, 23.46], [3.8, 2.23, 22.61], [5.67, 3.3, 21.02], [3.8, 2.23, 20.05], [5.81, 1.07, 19.3], [3.8, 0.01, 31.03], [-1.97, 5.56, 30.04], [-0.05, 4.44, 29.22], [-1.97, 5.56, 27.71], [-0.05, 4.45, 26.78], [3.8, 0.01, 25.89], [-0.05, 4.45, 24.34], [3.8, 0.04, 23.46], [-1.98, 5.56, 22.57], [3.79, 0.07, 21.02], [-1.97, 5.55, 20.22], [-0.05, 4.45, 21.21], [1.87, 3.34, 31.03], [-0.05, 2.23, 30.04], [1.87, 1.11, 29.22], [-0.05, 2.23, 27.71], [1.88, 1.12, 26.78], [1.88, 3.34, 25.89], [1.88, 1.12, 24.34], [1.9, 3.33, 23.46], [-0.05, 2.22, 22.57], [1.94, 3.31, 21.02], [-0.04, 2.23, 20.22], [1.8, 1.07, 19.34], [7.64, 0.01, 31.03], [1.88, 5.56, 30.04], [3.8, 4.44, 29.22], [1.87, 5.56, 27.71], [3.8, 4.45, 26.78], [7.64, 0.01, 25.89], [3.8, 4.45, 24.34], [7.64, 0.01, 23.46], [1.88, 5.56, 22.57], [7.64, 0.01, 21.02], [1.87, 5.56, 20.22], [3.79, 4.54, 19.32]], "largest_force_eV_per_A": 0.031}, "notes_on_the_results": {"warnings": ["Ba₃SnO has few states at its Fermi level, which its faces, strain or doping can therefore move, and it's calculated without spin–orbit coupling. On this k-mesh its slab shows a gap of 0.21 eV, within which that level is unsure, and the standard errors allow half of it.", "The joined cell has rearranged, moving an atom of H in LaH₂ by 2.0 Å, and another search could end elsewhere."]}, "run_times": ["structure search with the learned potential PET-MAD and D3 (68 atoms): 183 s on 16 vCPUs (AMD EPYC).", "r²SCAN+rVV10 relaxation of a slab in our DFT code, 3 runs (48 to 68 atoms): 69 to 252 s each on 16 vCPUs (Intel Xeon).", "r²SCAN+rVV10 single point of a slab in our DFT code, 3 runs (48 to 68 atoms): 98 to 461 s each on 16 vCPUs (Intel Xeon).", "r²SCAN+rVV10 relaxation of a slab in our DFT code, 2 runs (20 atoms): 120 to 143 s each on 16 vCPUs (Intel Xeon).", "r²SCAN+rVV10 single point of a slab in our DFT code, 2 runs (20 atoms): 307 to 395 s each on 16 vCPUs (Intel Xeon)."]}